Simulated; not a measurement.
{"formula": "Rh2FeSn", "space_group": "I4/mmm", "property": "relaxed structure and formation energy", "method": {"name": "r²SCAN", "program": "dft", "known_error": "On magnetic metals in our tests, it missed measured formation enthalpies by 0.08 eV per atom and volumes by 2% on average. Its competing phases and elements may have used any of our builds. Put on one zero, their energies agreed within 0.13 meV per atom in nine of ten, but about one magnetic run in fifty ended in another state."}, "notes": ["A learned potential took the relaxation's first steps, and DFT finished it. No distortion of lower symmetry was looked for, except any that an order of spins or orbitals brings, so the crystal may be unstable against one.", "The values with spin–orbit coupling rest on a further run, with no atom moved and the spins started along c. All the others leave it out.", "The hull is built from a list of measured and predicted phases of these elements, in the same method. Most of those were relaxed by a learned potential and then loosely by DFT, which in a few left the potential's cell as it was.", "In our tests the cohesive energies of 22 transition metals missed by 0.4 eV per atom on average, and a compound carries its elements' errors in proportion.", "The states at the Fermi level are averaged over about 0.1 eV.", "r²SCAN puts the magnetic metals Cr, Fe and Co too low in energy beside many of their compounds, so one that has been made can seem unstable, most of all where that element is among its competing phases. In our tests, the formation energies of CoSb, Co₂P, Zr₂Co, HfCo₂, FeGe, FeSi and Cr₃Si lay about 0.1 to 0.2 eV per atom above measured ones, but those of Pt's alloys with Cr or Fe (CrPt₃, FePt, FePt₃ and Fe₃Pt) lay about as far below. r²SCAN puts grey tin, the reference for Sn, about 0.1 eV per atom too far below white tin, the metal (against the real difference in Mehl et al., arXiv:2010.07168). So a metal's formation energy can be about 0.1 eV too high for each Sn atom, as our fit to measured intermetallics also finds, with a wide scatter. That changes its energy above the hull only where elemental Sn is a competing phase.", "r²SCAN can give a metal moments that are too large, or that the real one lacks, and can choose the wrong order."], "caution": "Some of these results are doubtful; see the notes after them.", "structure": {"cell": {"a": 4.133, "c": 6.995}, "sites": [["Rh", "4d", 0, 0.5, 0.25], ["Fe", "2a", 0, 0, 0], ["Sn", "2b", 0, 0, 0.5]], "relaxed_in": "r²SCAN", "before_relaxation": {"source": "a calculated one from the Alexandria database", "space_group": "Pmmn", "origin_choice": 2, "cell": {"a": 4.534, "b": 5.885, "c": 4.589}, "sites": [["Rh", "4e", 0.25, 0.0001, 0.2126], ["Fe", "2a", 0.25, 0.25, 0.7234], ["Sn", "2b", 0.25, 0.75, 0.713]]}}, "values": {"formation_energy_eV_per_atom": -0.383, "energy_above_hull_meV_per_atom": 0, "cohesive_energy_eV_per_atom": 5.09, "band_gap_eV": 0.0, "states_at_fermi_level_per_eV_per_atom": 0.26, "unenhanced_sommerfeld_coefficient_mJ_per_K2_per_mol_of_atoms": 0.61, "density_g_per_cm3": 10.57, "volume_Å3_per_atom": 14.93, "magnetic_order": "ferromagnetic", "kind_of_order_is_decided_in_this_method": true, "net_moment_μB_per_formula_unit": 4.12, "formation_energy_with_spin_orbit_eV_per_atom": -0.379, "band_gap_with_spin_orbit_eV": 0.0, "states_at_fermi_level_with_spin_orbit_per_eV_per_atom": 0.27, "dimensions_of_bonding": 3, "is_polar": false, "nearest_neighbours_Å": {"Rh–Fe": 2.71, "Rh–Sn": 2.71}, "neighbours": {"Rh": "4 Fe at 2.71 Å, 4 Sn at 2.71 Å and 4 Rh at 2.92 Å [cuboctahedron]", "Fe": "8 Rh at 2.71 Å and 4 Sn at 2.92 Å [cuboctahedron]", "Sn": "8 Rh at 2.71 Å and 4 Fe at 2.92 Å [cuboctahedron]"}, "lowest_mixture_of_other_formulas": [{"formula": "FeRh", "space_group": "Pm-3m", "share_of_atoms": 0.5, "formation_energy_eV_per_atom": -0.235, "structure_is_from": "the Materials Project"}, {"formula": "RhSn", "space_group": "Pnma", "share_of_atoms": 0.5, "formation_energy_eV_per_atom": -0.488, "structure_is_by_analogy": true}], "energy_above_that_mixture_meV_per_atom": -22}, "measured": ["Measured: saturation moment per atom 0.76 μB (tetragonally distorted Heusler, from low-field study).", "Measured: saturation moment per atom 0.925 μB (tetragonally distorted Heusler, 4.2 K)."], "notes_on_the_results": {"notes": ["The crystal's relaxation began in space group Pmmn with 8 atoms in the primitive cell, and ended within 0.03 Å of the higher symmetry of space group I4/mmm.", "The formation energy is relative to fcc Rh, ferromagnetic bcc Fe and grey Sn.", "The RhSn in the mixture lies 27 meV per atom below a measured form, which is in space group P2_13 (COD 1538742).", "Learned potentials relaxed some other structures of this formula and put them higher, and DFT didn't calculate them, so one may still be lower. The nearest is in space group Fm-3m, and is estimated to lie about 50 meV per atom higher.", "The relaxed crystal is itself among the listed phases, one from the Materials Project, and the Materials Project or the COD lists a sample in that entry's space group, which needn't be the relaxed crystal's."]}, "run_times": {"relaxation_and_ground_state": ["The learned potential PET-OMat, first guess at the structure, which DFT may not use (8 atoms): 7 s on 4 vCPUs (AMD EPYC).", "r²SCAN single point, 6 runs (8 atoms): from 7 s (72 k-points, spin-polarised) to 18 s (280 k-points, spin-polarised, light settings) on 4 vCPUs (Intel Xeon), summing to 78 s.", "r²SCAN single point, 9 runs (spin-polarised): from 7 s (4 atoms, 3,456 k-points) to 21 s (16 atoms, 128 k-points, light settings) on 16 vCPUs, summing to 2.2 min.", "r²SCAN relaxation, 17 runs (spin-polarised): from 20 s (8 atoms, 756 k-points, 5 steps) to 90 s (16 atoms, 360 k-points, 4 steps) on 16 vCPUs, summing to 13 min.", "r²SCAN single point with band energies (4 atoms, 3,456 k-points, bands at 550 k-points, spin-polarised): 12 s on 16 vCPUs (AMD EPYC).", "r²SCAN single point with density of states (4 atoms, 14×14×14 k-mesh, spin-polarised): 16 s on 16 vCPUs (Intel Xeon).", "r²SCAN+SOC single point with density of states (4 atoms, 14×14×14 k-mesh): 44 s on 16 vCPUs (Intel Xeon).", "Together these used 4.4 vCPU-hours."]}}